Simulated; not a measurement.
{"formula": "Cu3SbSe4", "space_group": "Pmn2_1", "property": "electric field gradients and quadrupole couplings", "method": {"name": "r²SCAN", "program": "dft", "known_error": "In our tests on 74 crystals, 83 quadrupole couplings of various elements lay typically 10% from the measured ones, and within 25% four times in five, though small ones can be far off."}, "notes": ["The gradients are for atoms at rest. Vzz is the tensor's principal value of largest size. A coupling is the size of eQVzz/h, for the isotope's tabulated quadrupole moment Q (Stone, IAEA, INDC(NDS)-0833, 2021). A site's number counts its element's sites in the structure's order.", "Spin–orbit coupling is left out, which can move the gradients at and beside Sb. In our tests it moved some heavy elements' by next to nothing, and Bi's in Bi₂Se₃ by over half.", "The remaining notes are on the crystal's structure and ground state.", "r²SCAN puts Cu's and Ag's filled d levels too high, so such a compound's gap is typically 0.6 to 1.1 eV too narrow, and can close."], "caution": "Some of these results are doubtful; see the notes after them.", "structure": {"cell": {"a": 7.97, "b": 6.885, "c": 6.592}, "sites": [["Cu", "2a", 0, 0.1654, 0], ["Cu", "4b", 0.2494, 0.6694, -0.0019], ["Sb", "2a", 0, 0.8341, 0.5003], ["Se", "2a", 0, 0.1862, 0.6352], ["Se", "2a", 0, 0.8315, 0.1051], ["Se", "4b", 0.2353, 0.3446, 0.1341]], "relaxed_in": "r²SCAN", "starting_structure": "a calculated one from the Alexandria database"}, "values": {"sites": {"Cu1": {"Vzz_1e21_V_per_m2": 1.03, "asymmetry": 0.21, "Vzz_axis": "at 40° to its shortest bond (to Se)", "isotope": "63Cu", "quadrupole_coupling_size_MHz": 5.47, "highest_NQR_line_MHz": 2.76}, "Cu2": {"Vzz_1e21_V_per_m2": -2.02, "asymmetry": 0.61, "Vzz_axis": "at 87° to its shortest bond (to Se)", "isotope": "63Cu", "quadrupole_coupling_size_MHz": 10.7, "highest_NQR_line_MHz": 5.69}, "Sb": {"Vzz_1e21_V_per_m2": 1.01, "asymmetry": 0.81, "isotope": "121Sb", "quadrupole_coupling_size_MHz": 13.3, "highest_NQR_line_MHz": 3.63}, "Se1": {"Vzz_1e21_V_per_m2": 35.9, "asymmetry": 0.08}, "Se2": {"Vzz_1e21_V_per_m2": 36.8, "asymmetry": 0.03}, "Se3": {"Vzz_1e21_V_per_m2": 35.2, "asymmetry": 0.01}}}, "ground_state": {"method": "r²SCAN", "program": "dft", "energy_above_hull_meV_per_atom": 10, "magnetic_order": "none"}, "notes_on_the_results": {"notes": ["By Löwdin's projections, Cu1's d orbitals hold 9.77 electrons, and dxy + dx²−y² − (dxz + dyz)/2 − dz² is +0.03, with z along the axis of Vzz; Cu2's d orbitals hold 9.77 electrons, and dxy + dx²−y² − (dxz + dyz)/2 − dz² is −0.04, with z along the axis of Vzz. These counts move charge from anions to cations, so they compare only between sites with like neighbours, and to about 0.03 electron. A positive imbalance makes Vzz more positive, but uneven p orbitals, which aren't counted, often outweigh it.", "At Sb, Se1, Se2 and Se3, a coarser mesh of k-points may change the gradient by up to a quarter, or by 0.04 × 10²¹ V/m² where it is small.", "Where the asymmetry is near 1, Vzz's sign and axis say little.", "The remaining notes are on the crystal's structure and ground state.", "The crystal lies 10 meV per atom above another structure of this formula, a measured one (COD 8104120) in space group I-42m."]}, "run_times": {"this_property": ["r²SCAN single point with electric field gradients, 2 runs (16 atoms): 34 s (240 k-points) and 58 s (504 k-points) on 16 vCPUs (AMD EPYC).", "r²SCAN single point (16 atoms, 240 k-points): 44 s on 16 vCPUs (AMD EPYC).", "Together these used 36 vCPU-minutes."]}}